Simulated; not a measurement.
{"material": "amorphous Sc₀.₆Al₀.₄O₁.₅ on Si", "family": "amorphous insulators on silicon, germanium and other cubic channels", "design": {"channel": "Si", "host": "Sc", "guest": "Al", "share": 0.4, "nitrogen": 0}, "what": "one cell of amorphous Sc₀.₆Al₀.₄O₁.₅", "formula": "Al18Sc28O69", "method": "Quenched from the melt with the learned potential PET-MAD, which also gave the vibrations, and relaxed with its cell in r²SCAN (our DFT code). The gap with vibrations is from one snapshot, so its difference from the gap at rest is noisy. A gap is at Γ. It passes over one filled level for every 20 anions, and up to as many empty ones that are spread over fewer than ten atoms. Our DFT code is version 0.2.0, and VASP is version 6.6.1, in our patched build r10. PET-MAD gives forces in two ways, as the gradient of its energy and by a quicker direct prediction, which needn't agree with it. This cell was quenched with the gradient, and the glasses in the method's own check against measurements with the direct forces. The optical permittivity is from r²SCAN in VASP.", "check_against_measurements": {"summary": "This method failed its check, against internal photoemission from one group on 12 channels and photoemission from seven groups on silicon. Between channels, a change in the insulator's conduction edge over the channel's valence edge was 0.68 eV off (root mean square), where 0.5 was allowed and predicting no change gives 0.70. A change of insulator was 0.69 eV off for electrons, against 0.64, and 0.87 for holes, against 0.92. Without silica, both were about twice as far off as predicting no change. Against internal photoemission, the conduction edges of insulators other than silica lay 0.5 eV too low on silicon, on average, and 0.5 eV too high on germanium. Barriers for holes were 0.7 eV too high on average, and Al₂O₃'s and HfO₂'s on silicon 0.9 to 2.3 eV too high. Nine of the alloy channels weren't compared, SiGe among them. The channel's gap, which the barrier for electrons subtracts, is unchecked, as are the density, the permittivity and the bonds.", "properties": {}}, "caveats": ["By our own rule, a cell is partly crystallised if its cations' strongest Bragg peak is over half a perfect crystal's. Glassy ones have 0.15 to 0.4 of it, and some lie between.", "The hybrid's gaps of these glasses can miss those of real films by about 2 eV either way. Silica's is 9.9 eV against a measured 8.9 (Afanas'ev and Stesmans, 2000)."], "quench_ps": 14.1, "partly_crystallised": false, "density_g_cm3": 3.54, "optical_permittivity_zz": 3.699, "gap_ev": {"r2scan": 4.455, "hse06": 5.714, "dielectric_dependent_pbe0": 6.682, "dielectric_dependent_pbe0_with_vibrations": 6.502}, "cations": {"Al": {"anions_around": 4.667, "median_bond_angstrom": 1.823}, "Sc": {"anions_around": 6.286, "median_bond_angstrom": 2.15}}, "largest_force_left_ev_angstrom": 0.021, "structure_from_learned_potential": {"lattice_angstrom": [[11.027, 0.0, 0.0], [0.0, 11.027, 0.0], [0.0, 0.0, 11.027]], "sites_fractional": [["O", 0.7193, 0.7606, 0.9969], ["O", 0.9286, 0.8202, 0.7808], ["O", 0.698, 0.0136, 0.729], ["O", 0.7255, 0.3802, 0.9442], ["Sc", 0.2745, 0.983, 0.6996], ["Sc", 0.8078, 0.0995, 0.6066], ["Al", 0.5628, 0.0409, 0.8347], ["Sc", 0.5011, 0.7569, 0.7243], ["O", 0.6848, 0.2372, 0.3187], ["Sc", 0.0465, 0.2012, 0.7951], ["O", 0.1461, 0.6685, 0.9319], ["Sc", 0.2666, 0.7959, 0.4542], ["Sc", 0.4089, 0.4988, 0.5568], ["O", 0.5615, 0.8714, 0.8425], ["Al", 0.6328, 0.0878, 0.3522], ["Sc", 0.5226, 0.3668, 0.8986], ["Al", 0.2218, 0.6786, 0.7924], ["O", 0.8199, 0.505, 0.7269], ["O", 0.9994, 0.4717, 0.5362], ["Al", 0.2694, 0.3875, 0.7559], ["O", 0.7325, 0.5331, 0.5067], ["Al", 0.8025, 0.8667, 0.369], ["O", 0.1799, 0.1739, 0.4236], ["Al", 0.646, 0.1266, 0.0987], ["O", 0.1685, 0.2656, 0.1031], ["O", 0.9088, 0.6332, 0.3553], ["Al", 0.2697, 0.5176, 0.3353], ["Sc", 0.0755, 0.8854, 0.8871], ["O", 0.0243, 0.1039, 0.247], ["O", 0.0454, 0.3769, 0.8876], ["O", 0.3244, 0.3773, 0.2623], ["O", 0.5973, 0.0222, 0.2127], ["O", 0.3731, 0.6266, 0.4072], ["Al", 0.0429, 0.5393, 0.9129], ["O", 0.1857, 0.8126, 0.2762], ["O", 0.9249, 0.8881, 0.0042], ["O", 0.3289, 0.3888, 0.9073], ["O", 0.4024, 0.3596, 0.6768], ["O", 0.9554, 0.999, 0.5924], ["Sc", 0.1775, 0.6857, 0.114], ["Sc", 0.9769, 0.5009, 0.223], ["Sc", 0.7588, 0.3361, 0.7674], ["O", 0.057, 0.5939, 0.7427], ["Sc", 0.9339, 0.0454, 0.0947], ["O", 0.5655, 0.7054, 0.2304], ["O", 0.2665, 0.55, 0.6982], ["O", 0.5561, 0.2062, 0.8061], ["O", 0.0616, 0.34, 0.3072], ["Sc", 0.4904, 0.3045, 0.2869], ["O", 0.9962, 0.1556, 0.9722], ["Sc", 0.3332, 0.0645, 0.4324], ["Al", 0.3759, 0.8701, 0.9357], ["Sc", 0.0871, 0.3167, 0.4957], ["O", 0.693, 0.7625, 0.4215], ["O", 0.7028, 0.6973, 0.7633], ["O", 0.7982, 0.1481, 0.1425], ["O", 0.9642, 0.8641, 0.3932], ["O", 0.8177, 0.4224, 0.3151], ["Sc", 0.7225, 0.3917, 0.1278], ["Al", 0.4984, 0.5798, 0.1556], ["O", 0.0003, 0.7094, 0.1594], ["Sc", 0.501, 0.2277, 0.6129], ["O", 0.7906, 0.5768, 0.1301], ["Sc", 0.7515, 0.8729, 0.8456], ["O", 0.2901, 0.0962, 0.2427], ["O", 0.3896, 0.0048, 0.8449], ["O", 0.4059, 0.8267, 0.5855], ["O", 0.8823, 0.211, 0.7342], ["Sc", 0.5145, 0.7547, 0.428], ["O", 0.3999, 0.8937, 0.3568], ["O", 0.1882, 0.9502, 0.5131], ["O", 0.891, 0.6992, 0.5973], ["Sc", 0.6961, 0.364, 0.4502], ["Al", 0.8873, 0.5751, 0.5024], ["O", 0.1281, 0.0368, 0.7959], ["O", 0.9309, 0.2023, 0.4651], ["Al", 0.164, 0.2071, 0.2563], ["O", 0.512, 0.3762, 0.4658], ["O", 0.1707, 0.8179, 0.7309], ["O", 0.6011, 0.4707, 0.7695], ["O", 0.747, 0.0086, 0.4276], ["Sc", 0.8906, 0.2461, 0.2867], ["Al", 0.0426, 0.7309, 0.3251], ["Sc", 0.7105, 0.5771, 0.9235], ["Al", 0.6771, 0.5697, 0.6601], ["Al", 0.8983, 0.6546, 0.7548], ["Al", 0.0293, 0.3028, 0.0296], ["O", 0.4427, 0.8644, 0.0793], ["O", 0.3664, 0.7336, 0.8446], ["O", 0.9114, 0.3534, 0.1217], ["Sc", 0.0177, 0.8323, 0.6096], ["Al", 0.863, 0.7452, 0.0805], ["O", 0.1354, 0.5879, 0.2882], ["O", 0.4971, 0.1465, 0.4134], ["Sc", 0.6177, 0.8585, 0.1191], ["O", 0.5624, 0.2657, 0.1012], ["O", 0.154, 0.3044, 0.6824], ["O", 0.538, 0.6282, 0.5919], ["O", 0.6912, 0.2584, 0.5966], ["O", 0.3705, 0.104, 0.6083], ["Al", 0.1281, 0.5544, 0.5912], ["Sc", 0.2667, 0.4136, 0.0784], ["O", 0.7898, 0.8332, 0.2104], ["O", 0.2299, 0.4599, 0.4865], ["O", 0.6491, 0.0265, 0.9767], ["Sc", 0.0367, 0.0422, 0.4348], ["O", 0.223, 0.874, 0.0179], ["O", 0.1029, 0.4997, 0.0696], ["Sc", 0.3085, 0.9268, 0.1902], ["Sc", 0.7238, 0.6127, 0.2993], ["O", 0.12, 0.697, 0.5069], ["O", 0.5833, 0.4703, 0.2493], ["O", 0.5521, 0.5288, 0.0139], ["O", 0.3371, 0.5813, 0.1503], ["O", 0.9007, 0.6188, 0.9224]]}, "structure_after_r2scan": {"lattice_angstrom": [[11.036, 0.0, -0.1], [0.0, 10.993, 0.105], [-0.1, 0.105, 11.015]], "sites_fractional": [["O", 0.7173, 0.7634, 0.9978], ["O", 0.9328, 0.8139, 0.777], ["O", 0.7166, 0.0244, 0.7417], ["O", 0.7249, 0.3796, 0.9462], ["Sc", 0.2738, 0.9838, 0.7011], ["Sc", 0.8159, 0.1027, 0.6093], ["Al", 0.5666, 0.0364, 0.8349], ["Sc", 0.4955, 0.7498, 0.7268], ["O", 0.6814, 0.2387, 0.3192], ["Sc", 0.0525, 0.2043, 0.8012], ["O", 0.1418, 0.6715, 0.9313], ["Sc", 0.2689, 0.7946, 0.4561], ["Sc", 0.412, 0.4992, 0.5546], ["O", 0.5761, 0.8719, 0.8164], ["Al", 0.6313, 0.0883, 0.3546], ["Sc", 0.5232, 0.3661, 0.8969], ["Al", 0.218, 0.6781, 0.7922], ["O", 0.8255, 0.4964, 0.7085], ["O", 0.0031, 0.4717, 0.5317], ["Al", 0.2745, 0.3913, 0.7564], ["O", 0.7289, 0.5349, 0.499], ["Al", 0.8045, 0.8724, 0.3659], ["O", 0.1793, 0.1733, 0.4244], ["Al", 0.635, 0.127, 0.0993], ["O", 0.1645, 0.2656, 0.1047], ["O", 0.9082, 0.6326, 0.3541], ["Al", 0.2715, 0.5191, 0.3325], ["Sc", 0.0721, 0.8858, 0.8859], ["O", 0.0173, 0.1041, 0.2465], ["O", 0.0457, 0.3749, 0.8933], ["O", 0.3221, 0.3765, 0.2641], ["O", 0.59, 0.024, 0.2166], ["O", 0.3751, 0.6278, 0.4054], ["Al", 0.0434, 0.5374, 0.9145], ["O", 0.1864, 0.8132, 0.2776], ["O", 0.919, 0.8902, 0.995], ["O", 0.3296, 0.3909, 0.9091], ["O", 0.4068, 0.3617, 0.6809], ["O", 0.9611, 0.9978, 0.5935], ["Sc", 0.1739, 0.6873, 0.1148], ["Sc", 0.9753, 0.5018, 0.2229], ["Sc", 0.7636, 0.3353, 0.769], ["O", 0.0612, 0.5918, 0.7403], ["Sc", 0.9172, 0.041, 0.0987], ["O", 0.568, 0.704, 0.2262], ["O", 0.2716, 0.5543, 0.6967], ["O", 0.5549, 0.2021, 0.8075], ["O", 0.0603, 0.3393, 0.3079], ["Sc", 0.4885, 0.305, 0.2889], ["O", 0.989, 0.1501, 0.9765], ["Sc", 0.3335, 0.0638, 0.4339], ["Al", 0.3612, 0.8679, 0.9414], ["Sc", 0.0885, 0.3158, 0.4966], ["O", 0.6951, 0.7661, 0.4109], ["O", 0.715, 0.6888, 0.7648], ["O", 0.7877, 0.157, 0.1384], ["O", 0.9655, 0.8637, 0.3943], ["O", 0.8171, 0.4209, 0.315], ["Sc", 0.7198, 0.3838, 0.1285], ["Al", 0.4975, 0.5799, 0.1525], ["O", 0.9982, 0.7166, 0.1601], ["Sc", 0.5025, 0.2277, 0.6164], ["O", 0.7915, 0.5818, 0.1314], ["Sc", 0.7613, 0.868, 0.8393], ["O", 0.2851, 0.095, 0.2453], ["O", 0.3928, 0.9957, 0.8466], ["O", 0.4036, 0.8232, 0.5868], ["O", 0.8932, 0.2181, 0.7298], ["Sc", 0.5173, 0.7552, 0.4272], ["O", 0.402, 0.8936, 0.3588], ["O", 0.1912, 0.9496, 0.5122], ["O", 0.8898, 0.6973, 0.5933], ["Sc", 0.6973, 0.362, 0.4519], ["Al", 0.8861, 0.572, 0.5024], ["O", 0.1322, 0.039, 0.8003], ["O", 0.9321, 0.2029, 0.4664], ["Al", 0.1601, 0.2062, 0.2574], ["O", 0.5129, 0.3758, 0.4672], ["O", 0.1706, 0.8203, 0.7301], ["O", 0.606, 0.4697, 0.7678], ["O", 0.7503, 0.0116, 0.4284], ["Sc", 0.8893, 0.246, 0.2888], ["Al", 0.0438, 0.7299, 0.3281], ["Sc", 0.7117, 0.5799, 0.9313], ["Al", 0.6803, 0.5679, 0.6575], ["Al", 0.8966, 0.6478, 0.7509], ["Al", 0.0229, 0.2962, 0.0324], ["O", 0.4392, 0.8631, 0.0794], ["O", 0.3624, 0.7342, 0.8504], ["O", 0.9103, 0.3547, 0.1222], ["Sc", 0.0178, 0.8277, 0.6069], ["Al", 0.8593, 0.756, 0.0862], ["O", 0.1345, 0.5884, 0.288], ["O", 0.4975, 0.1459, 0.4162], ["Sc", 0.6149, 0.8634, 0.1178], ["O", 0.5547, 0.2677, 0.0988], ["O", 0.1577, 0.3089, 0.6856], ["O", 0.5415, 0.6306, 0.5903], ["O", 0.6927, 0.257, 0.6002], ["O", 0.3719, 0.104, 0.6099], ["Al", 0.1313, 0.5524, 0.5891], ["Sc", 0.2638, 0.4136, 0.0785], ["O", 0.7966, 0.861, 0.2028], ["O", 0.2332, 0.4604, 0.4859], ["O", 0.6369, 0.0204, 0.9845], ["Sc", 0.038, 0.0412, 0.4357], ["O", 0.2165, 0.8737, 0.0212], ["O", 0.1028, 0.5042, 0.0724], ["Sc", 0.3085, 0.9269, 0.1935], ["Sc", 0.7219, 0.6066, 0.2999], ["O", 0.1201, 0.6962, 0.5038], ["O", 0.5824, 0.4681, 0.2477], ["O", 0.5503, 0.5292, 0.0122], ["O", 0.336, 0.5811, 0.1523], ["O", 0.8989, 0.6071, 0.915]]}, "run_times": ["r²SCAN and HSE06 on the channel's crystal in our DFT code (8 atoms): 26 s on 16 vCPUs (Intel Xeon).", "melt and quench of the insulator on the channel with PET-MAD, 10 runs (229 atoms): 673 to 4,716 s each on 16 vCPUs (AMD EPYC, Intel Xeon).", "r²SCAN relaxation of the stack in our DFT code, 10 runs (229 atoms): 93 to 217 s each on 16 vCPUs (AMD EPYC).", "melt, quench and vibrations of the glass with PET-MAD, on its energy's gradient, 6 runs (115 atoms): 2,485 to 3,586 s each on 4 vCPUs (AMD EPYC, Intel Xeon).", "r²SCAN relaxation of the glass in our DFT code, 6 runs (115 atoms): 96 to 172 s each on 16 vCPUs (AMD EPYC, Intel Xeon).", "levels of the glass in our DFT code, once with HSE06 and twice with dielectric-dependent PBE0, 6 runs (115 atoms): 283 to 730 s each on 16 vCPUs (AMD EPYC, Intel Xeon)."]}